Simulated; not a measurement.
{"formula": "FrAcSe2", "space_group": "R-3m", "property": "refractive index and optical absorption", "method": {"name": "r²SCAN+rVV10 by independent particles, moved to HSE06's gap, without excitons, local fields, phonons or spin–orbit coupling", "program": "dft", "known_error": "In our tests on 54 crystals with direct gaps over 1.2 eV, it missed the refractive index measured below the gap by 3% on average, while Abbe numbers were about a quarter too high, and absorption near the edge was often only half the measured."}, "notes": ["The onsets share the error of HSE06's gap. In our tests on 150 semiconductors to which it gave 1 to 4 eV, HSE06 missed the measured gap by 0.3 eV on average, and was up to about 1 eV too narrow in ionic ones.", "Coordinates of k are in the reciprocal axes of the conventional cell.", "The remaining notes are on the crystal's structure and ground state.", "Nearly all the compounds of Fr from which the hull is built are copies of like elements' compounds, so a missing competing phase is likelier than usual.", "The gap in r²SCAN+rVV10 is typically 20 to 30% too narrow, by our tests.", "With spin–orbit coupling a gap in r²SCAN+rVV10 is usually too narrow, so it needn't be nearer the real one than the gap without."], "caution": "Some of these results are doubtful; see the notes after them.", "structure": {"cell": {"a": 4.605, "c": 25.56}, "sites": [["Fr", "3a", 0, 0, 0], ["Ac", "3b", 0, 0, 0.5], ["Se", "6c", 0, 0, 0.2314]], "relaxed_in": "r²SCAN+rVV10", "starting_structure": "a guess, made by putting other elements into another crystal's structure, with its cell estimated from like compounds, by learned potentials and a fit to DFT's volumes"}, "values": {"refractive_index_at_long_wavelengths": 2.18, "electronic_permittivity": 4.74, "refractive_index_at_589_nm": 2.29, "refractive_index_at_589_nm_by_polarisation": {"across c": 2.31, "along c": 2.24}, "birefringence_at_long_wavelengths": 0.056, "birefringence_at_589_nm": 0.071, "abbe_number": 13, "onset_of_direct_absorption_at_1_per_μm_eV": 3.34, "onset_above_band_gap_eV": 0.16, "onset_of_direct_absorption_at_10_per_μm_eV": 3.58, "direct_absorption_at_589_nm_per_μm": 0, "efficiency_of_an_ideal_solar_cell_0.5_μm_thick_by_direct_absorption_percent": 1.9}, "ground_state": {"method": "r²SCAN+rVV10", "program": "dft", "energy_above_hull_meV_per_atom": 0, "magnetic_order": "none"}, "notes_on_the_results": {"notes": ["Every transition is moved up by 0.52 eV, which makes the least direct gap 3.34 eV, as in HSE06. The band gap in HSE06 is 3.18 eV, and without phonons nothing is absorbed between the two.", "The transition across r²SCAN+rVV10's least direct gap, at the zone-boundary point k = (0, 0.5, 1), is allowed: its Kane energy 2|p|²/m is 2.14 eV, as a mean over polarisations (2.2 across c and 2.1 along c). That is summed over the 2 transitions within about 0.03 eV of the lowest.", "The polarisations' onsets lie close together: their spread, from where one reaches 1 per μm to where all do, is 0.01 eV.", "Up to 10 eV, the mean ε₂, smoothed by 0.1 eV, has a peak of 7.9 at 7.0 eV.", "Sunlight (AM1.5G) offers 1.1 mA/cm² above the band gap of 3.18 eV, of which a film 500 nm thick on a mirror, with no reflection at its front, absorbs 0.7 by direct transitions. With only the radiative loss of a perfect absorber with that gap, a film's efficiency would be 1.9%.", "Spin–orbit coupling, which is left out, narrows the least direct gap by 0.27 eV, and may move the onsets by as much."]}, "run_times": {"this_property": ["HSE06 single point with band energies (4 atoms, 64 k-points, bands at 3 k-points): 20 s on 16 vCPUs (Intel Xeon).", "r²SCAN+rVV10 single point with independent-particle optics, 2 runs (4 atoms, 108 k-points): 31 s (1 k-point for the optics, 23 empty bands) and 7.3 min (39 empty bands, k·p interpolation between the k-points) on 4 vCPUs (Intel Xeon).", "Together these used 37 vCPU-minutes."]}}